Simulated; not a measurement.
{"material": "amorphous Ge₂₉As₁₂Te₅₉", "nominal_atomic_percent": {"As": 12.0, "Ge": 29.0, "Te": 59.0}, "how_its_cells_were_made": "A learned potential (a NEP) cooled 6 melts of about 100 atoms (starting temperature 1200 K) at 0.7 K/ps, under 0.3 GPa, and another, PET-MAD, annealed them. VASP, in r²SCAN+rVV10 without spin, then relaxed each glass's atoms and volume at 0 K. The melts were cooled under a load, which was chosen to bring six trial glasses near their measured densities. So fast a quench leaves more disorder than a real glass has, and the composition may really crystallise or unmix.", "cell": "Number 4 of 6. One cell's values scatter about the glass's.", "atoms_in_the_cell": {"As": 12, "Ge": 29, "Te": 59}, "structure": {"method": "A learned potential's quench, last relaxed in r²SCAN+rVV10 by our DFT code.", "cubic_cell_side_angstrom": 14.877, "positions_angstrom": {"As": [[8.71, 3.91, 0.95], [7.17, 12.06, 7.37], [11.23, 4.51, 10.48], [10.88, 6.81, 2.43], [13.33, 5.39, 9.5], [11.88, 14.38, 13.24], [3.14, 5.41, 9.19], [7.94, 4.66, 8.67], [1.08, 0.2, 6.17], [0.99, 7.83, 6.81], [12.57, 3.51, 0.57], [10.54, 4.19, 14.22]], "Ge": [[13.61, 8.83, 7.4], [9.3, 1.78, 1.97], [8.04, 6.26, 11.87], [10.56, 6.58, 14.86], [8.46, 11.7, 2.83], [2.16, 13.59, 1.61], [1.91, 2.27, 3.47], [12.8, 5.4, 7.08], [8.43, 0.05, 5.25], [3.12, 4.07, 0.49], [7.48, 8.72, 5.28], [11.32, 13.65, 7.91], [3.64, 9.22, 7.11], [8.77, 14.62, 0.59], [1.27, 11.17, 4.24], [0.34, 12.14, 8.1], [2.17, 0.91, 10.25], [0.4, 10.69, 10.2], [1.2, 7.02, 9.59], [1.56, 3.96, 7.92], [6.09, 9.9, 10.91], [2.71, 12.44, 12.65], [4.67, 7.15, 3.79], [6.69, 11.36, 14.25], [9.0, 13.03, 10.94], [1.28, 3.4, 11.59], [5.84, 10.15, 8.3], [7.69, 0.73, 7.55], [10.11, 3.56, 8.45]], "Te": [[6.38, 13.91, 14.64], [7.37, 6.66, 3.75], [0.53, 0.88, 12.6], [8.14, 2.42, 4.21], [14.41, 14.61, 8.31], [11.65, 7.57, 6.3], [1.06, 2.56, 1.06], [6.89, 2.74, 14.36], [4.26, 6.47, 7.06], [3.74, 4.04, 12.76], [10.21, 6.93, 10.49], [2.01, 6.38, 0.98], [14.52, 13.81, 1.32], [7.62, 3.77, 11.18], [10.31, 12.58, 1.19], [5.16, 3.46, 1.99], [9.44, 10.43, 4.89], [2.62, 9.3, 10.03], [14.25, 2.98, 9.08], [4.37, 7.73, 1.16], [11.18, 3.64, 6.09], [9.8, 0.98, 9.09], [11.81, 9.29, 2.43], [13.18, 9.16, 9.96], [11.64, 12.61, 11.31], [3.2, 14.86, 3.65], [2.95, 1.83, 7.22], [6.84, 13.55, 3.68], [5.15, 9.81, 4.79], [5.78, 7.28, 11.06], [0.93, 8.6, 4.21], [1.25, 7.03, 12.25], [6.44, 3.03, 7.33], [14.42, 4.95, 12.89], [12.11, 8.1, 13.4], [8.02, 7.09, 14.3], [7.67, 8.3, 7.84], [3.5, 4.19, 4.23], [12.73, 1.63, 12.01], [3.18, 13.19, 10.23], [6.15, 13.98, 8.84], [0.34, 5.32, 5.85], [9.47, 11.61, 8.62], [4.45, 10.33, 13.13], [4.49, 1.55, 11.65], [0.21, 11.61, 12.65], [3.1, 14.53, 14.21], [2.79, 11.15, 2.11], [8.35, 10.59, 12.24], [14.57, 2.07, 4.87], [13.21, 11.27, 6.61], [13.76, 9.0, 0.55], [13.09, 5.4, 2.37], [9.56, 0.72, 13.17], [10.87, 14.14, 5.25], [13.97, 12.64, 3.81], [11.86, 1.48, 2.09], [2.47, 12.12, 6.52], [7.07, 9.92, 1.52]]}}, "density": {"method": "The volume that VASP's r²SCAN+rVV10 gave after the learned potential's quench.", "known_error": "It was about 4% under the measured density in 32 chalcogenide glasses and films.", "g_per_cm3": 5.31}, "thermal_conductivity": {"method": "Calculated by the harmonic theory of Allen and Feldman, in r²SCAN+rVV10 without spin, by our plane-wave PAW DFT code. That relaxed the cell's atoms again at its volume, to 0.003 eV/Å, and found its force constants by perturbation theory, at 300 eV and Γ. They were interpolated to 4×4×4 wavevectors. The long-ranged forces of the Born charges are left out in this cell, where the filled and empty levels at that k-point, which may be a defect's, lie within 0.5 eV, and the levels there are smeared by 0.05 eV. A mode's diffusivity sums its couplings to the others by the heat flux, and we gave that sum's delta function a Gaussian's standard deviation of 0.3 meV, which is four spacings of the lower half of the modes. The modes have Bose–Einstein statistics, and the structure is frozen at every temperature. Anharmonicity, the long free paths of sound waves, any electrons' heat and a film's interfaces are left out.", "known_error": "It usually reads low, and it failed its check on changes. For about 35 chalcogenide glasses and films at room temperature, it gave a median of about 0.75 of the measured value, and 0.6 to 1.15 for eight in ten. Most bulk selenides read about 0.7, as did Ge₂Sb₂Te₅, the best-measured film, while one laboratory's films and two Te-rich glasses mostly read high. It followed the changes among bulk Ge–Ga–Se glasses, but among like tellurides it did worse than assuming none. Other temperatures are unchecked, and many such glasses soften or crystallise below 600 K.", "at_300_k_w_per_m_k": 0.134, "along_x_y_and_z_at_300_k_w_per_m_k": [0.112, 0.15, 0.14], "by_temperature_w_per_m_k": {"100 K": 0.125, "150 K": 0.13, "200 K": 0.132, "250 K": 0.133, "300 K": 0.134, "400 K": 0.134, "500 K": 0.134, "600 K": 0.135}}, "run_times": ["r²SCAN+rVV10 relaxation, perturbation theory and Allen–Feldman sums in our DFT code (100 atoms): 2,484 s on 16 vCPUs (AMD EPYC)."]}